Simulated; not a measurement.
{"formula": "Cs2NaScF6", "space_group": "Fm-3m", "property": "spin–orbit splittings at the band edges", "method": {"name": "r²SCAN with spin–orbit coupling", "program": "dft", "known_error": "In our tests on 11 semiconductors with no atom heavier than tellurium, r²SCAN's split-off energies were typically 5% under the measured ones (in Carrier and Wei, arXiv:cond-mat/0403409), while its gaps are usually too narrow, and its spin splittings have had only one test against measurement (Sakano et al., arXiv:1205.3005)."}, "notes": ["The bands, and so the gap, were made self-consistent with spin–orbit coupling, with no atom moved.", "The crystal has an inversion, which with time reversal keeps every level twofold, so no band's spins are split.", "Coordinates of k are in the reciprocal axes of the conventional cell.", "The remaining notes are on the crystal's structure and ground state.", "The gap of a halide in r²SCAN is typically 25 to 35% too narrow, by our tests."], "values": {"r²SCAN_gap_without_the_coupling_eV": 7.68, "r²SCAN_gap_with_the_coupling_eV": 7.62, "valence_top_at": "near k = (0.17, 0.17, 0.17)", "conduction_bottom_at": "Γ", "valence_spin_splitting_meV": 0, "valence_spin_splitting_coefficient_α_eV_Å": 0, "conduction_split_off_energy_eV": 0.025, "conduction_spin_splitting_meV": 0, "conduction_spin_splitting_coefficient_α_eV_Å": 0}, "structure": {"cell": {"a": 8.823}, "sites": [["Cs", "8c", 0.25, 0.25, 0.25], ["Na", "4a", 0, 0, 0], ["Sc", "4b", 0.5, 0.5, 0.5], ["F", "24e", 0.2697, 0, 0]], "relaxed_in": "r²SCAN", "starting_structure": "a calculated one from the Materials Project"}, "ground_state": {"method": "r²SCAN", "program": "dft", "energy_above_hull_meV_per_atom": 0, "magnetic_order": "none"}, "notes_on_the_results": {"notes": ["Without the coupling, the conduction edge at Γ is a threefold level. With it, the edge there is fourfold, counting spins, and a twofold level lies 25 meV higher, which is the split-off energy.", "Without the coupling, the valence edge isn't a threefold level that lies clear of the other bands, so it gets no split-off energy."]}, "run_times": {"this_property": ["r²SCAN+SOC single point with band energies (10 atoms, 4×4×4 k-mesh, with a search for the band edges over many further k-points): 7 s on 16 vCPUs (AMD EPYC)."]}}